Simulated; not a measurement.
{"what": "Decomposition of cyclo[C(CH3)CH2CH2CH2CH2CH] in the gas", "formula": "C7H12", "about": "The first step by which one uncharged molecule falls into two, in the gas, which competes with atomic layer deposition. Routes of several steps, chains of radicals, reactions between molecules and those on surfaces weren't searched, and any of them can be far faster. The molecule is a precursor, a co-reactant or a possible by-product of a cycle that deposits a conductor, and may never have been made. Formulas show which atoms are joined, and no multiple bonds.", "method": {"program": "The DFT code, in Gaussian basis sets, with all electrons and scalar relativity (X2C), but for the values that are marked as in plane waves.", "search": "The learned potential OrbMol-v2 searched each species' shapes, conformers and spins. It also ranked the breaking of every bond outside a ring, and the usual eliminations, in which an atom or group moves through a ring of up to six to another that then leaves. It sought the saddles of up to six with low products. DFT followed the loss of each ligand from a metal, and what the potential found likeliest of the rest. Retro-ene steps, those that break two bonds of a ring, and most within one alkyl group weren't searched.", "structures": "The lowest few forms of each low spin, and the saddles, were relaxed in PBE0-D3(BJ), which also gave the harmonic vibrations. That used x2c-TZVPPall on C and H, and the energies' basis on other atoms.", "energies": "Single points on those structures, each with a search for lower electronic states, in x2c-TZVPPall (quadruple zeta from K on) with added diffuse functions, and with no counterpoise correction. Open shells are unrestricted, and so is a singlet where that lowers it. Each species has the spin that is lowest in ωB97M-V, which is the main method, and a saddle has the molecule's. ωB97M(2) is a double hybrid, which can fail badly for a partly filled d shell.", "CCSD(T)": "On restricted Hartree–Fock orbitals, in x2c-TZVPPall, plus MP2's change on going to x2c-QZVPPall with added diffuse functions. Hf to Hg instead have cc-pwCVTZ-PP and cc-pwCVQZ-PP, with core potentials. The valence is correlated, with any shells just under it. It isn't extrapolated to a complete basis.", "plane_waves": "Four functionals that are used on metals' surfaces are shown for comparison, and enter no rate. They are PAW single points on the same structures and spins, with 10 Å or more between periodic images, and cutoffs centred on 510 or 570 eV. RPBE has no dispersion, and optB88-vdW is close kin to rev-vdW-DF2, so their agreement shows little.", "thermal_terms": "An ideal gas of rigid rotors with unscaled harmonic vibrations, in one conformer. The entropy of modes under about 100 cm⁻¹ is damped by Grimme's formula. All the methods share these terms, and the spin–orbit shift.", "charges_and_bond_orders": "Intrinsic charges come from the DFT code's own form of intrinsic atomic orbitals, and bond orders are Wiberg–Mayer indices in similar orbitals.", "rates": "A channel with a saddle has transition-state theory's rate, with no tunnelling. One without is a rough ceiling, as no path was calculated: the equilibrium constant, times the rate at which its products would rejoin at every collision of hard spheres 5 Å across. That ceiling and kT/h cap every channel. A barrier to rejoining, a change of spin or the need to line up can make the real rate lower by powers of ten. Each is then slowed to 100 Pa of N2 by Lindemann and Hinshelwood's formula, with strong collisions and harmonic states. They're forward rates alone, and an error of 10 kJ/mol changes one 8-fold at 300 °C. The shared entropies' error can be tenfold too, and isn't in the spread."}, "check_against_measurements": "A check on 9 measured activation energies (of β-hydride elimination from alkyls of B, Al and Ga, and of the decay of SiH4, Si2H6 and GeH4) missed its marks, as only 5 gave a saddle in PBE0. With ωB97M-V added for such saddles, 9 of the same cases give one, and ωB97M-V is off by a mean of 10 kJ/mol (6.3%), and most on Si2H6, whose saddle lies under its products. Its changes between like molecules are 83% off, and too few are clear for a verdict. On 36 measured main-group bond enthalpies (nearly all to H, halogens or alkyls, and none of them to Ga or In), ωB97M-V is off by a mean of 10 kJ/mol (3.1%), and passes the marks that were set beforehand. Those had too few cases like this molecule's fastest channel to check it. Against 5 measured rates of silanes' and aluminium alkyls' eliminations at high pressure, the rates were off by a mean factor of 18.1 in ωB97M-V, 19.8 in PBE0-D3(BJ) and 86.0 in r²SCAN-D4. As free-energy barriers, in ωB97M-V, 8 differences between them of over 0.2 eV (0.68 on average) were 29% off, and 100% had the right sign. So ωB97M-V missed our pass mark (tenfold, with differences under 50% off and 85% right in sign). No transition metal's rate was checked, nor the slowing at low pressure.", "searched": {"starts_of_the_molecule": 16, "channels_ranked_by_the_learned_potential": 12, "saddles_sought": 5, "saddles_that_it_found": 4}, "doubts": ["A molecule with a ring or a multiple bond often falls apart fastest by a shift of hydrogen, a retro-ene step or its ring's opening, which the total lacks.", "Some of these results are doubtful; see the notes after them."], "channels": [{"reaction": "cyclo[C(CH3)CH2CH2CH2CH2CH] → cyclo[C(CH3)CHCH2CH2CHCH] + H2", "how": "H moves from C to H through a ring of 6 atoms, and the bond between that H and C breaks", "products_less_the_molecule": {"enthalpy_at_298_K_kJ_per_mol": {"ωB97M-V": 119.6, "PBE0-D3(BJ)": 127.8, "r²SCAN-D4": 115.4, "ωB97M(2)": 119.8, "CCSD(T)": 114.1}, "agreement": "They agree on its sign, and span 14 kJ/mol, or 11% of ωB97M-V's.", "the_same_in_plane_waves": {"rev-vdW-DF2": 100.8, "r²SCAN+rVV10": 116.6, "optB88-vdW": 97.6, "RPBE": 91.5}, "PBE0-D3(BJ)_entropy_at_298_K_and_1_bar_J_per_mol_K": 125}, "saddle": {"notes": "It's the lowest of 16 tries with the learned potential, refined in PBE0-D3(BJ). Only the potential's own saddle, which lies close by, was followed downhill to both sides.", "over_the_molecule": {"enthalpy_at_298_K_kJ_per_mol": {"ωB97M-V": 265.2, "PBE0-D3(BJ)": 248.5, "r²SCAN-D4": 234.5, "ωB97M(2)": 266.8, "CCSD(T)": 263.1}, "agreement": "They agree on its sign, and span 32 kJ/mol, or 12% of ωB97M-V's.", "the_same_in_plane_waves": {"rev-vdW-DF2": 220.0, "r²SCAN+rVV10": 235.5, "optB88-vdW": 223.5, "RPBE": 228.0}, "PBE0-D3(BJ)_entropy_at_298_K_and_1_bar_J_per_mol_K": -2}, "in_PBE0-D3(BJ)": {"imaginary_wavenumber_cm⁻¹": 1049, "breaking": [{"bond": "C–H", "length_Å": 1.621, "PBE0_order": 0.31}, {"bond": "C–H", "length_Å": 1.636, "PBE0_order": 0.3}], "forming": [{"bond": "H–H", "length_Å": 0.907, "PBE0_order": 0.58}], "atoms_Å": "C 0.000 0.000 0.000; H 0.930 0.560 0.132; H -0.486 -0.062 0.976; H -0.637 0.588 -0.663; C 0.269 -1.356 -0.575; C 0.346 -2.489 0.242; H 0.148 -2.390 1.304; C 0.292 -3.731 -0.363; H 0.099 -4.609 0.245; H -1.042 -3.388 -1.247; C 1.032 -3.960 -1.656; H 2.076 -4.172 -1.414; H 0.642 -4.847 -2.159; C 0.957 -2.717 -2.571; H 0.531 -2.969 -3.544; H 1.966 -2.343 -2.763; C 0.158 -1.607 -1.936; H -0.139 -0.793 -2.592; H -1.071 -2.652 -1.775"}}, "forward_rate_at_300_°C": {"log10_per_s_in_100_Pa_of_N2": {"ωB97M-V": -11.3, "PBE0-D3(BJ)": -9.8, "r²SCAN-D4": -8.5, "ωB97M(2)": -11.4, "CCSD(T)": -11.1}, "in_ωB97M-V": {"at_high_pressure": {"log10_per_s": -11.3, "Arrhenius_energy_kJ_per_mol": 269, "log10_of_the_prefactor_per_s": 13.2}, "log10_of_the_share_of_10_Pa_of_this_reactant_that_this_step_alone_would_split_at_equilibrium": -0.3}}}, {"reaction": "cyclo[C(CH3)CH2CH2CH2CH2CH] → cyclo[C(CH3)CH2CH2CH2CHCH] + H", "how": "a covalent bond breaks", "products_less_the_molecule": {"enthalpy_at_298_K_kJ_per_mol": {"ωB97M-V": 347.6, "PBE0-D3(BJ)": 328.7, "r²SCAN-D4": 319.2, "ωB97M(2)": 352.2, "CCSD(T)": 350.1}, "agreement": "They agree on its sign, and span 33 kJ/mol, or 9% of ωB97M-V's.", "the_same_in_plane_waves": {"rev-vdW-DF2": 336.5, "r²SCAN+rVV10": 319.5, "optB88-vdW": 333.2, "RPBE": 313.6}, "PBE0-D3(BJ)_entropy_at_298_K_and_1_bar_J_per_mol_K": 122}, "ceiling_on_the_forward_rate_at_300_°C": {"log10_per_s_in_100_Pa_of_N2": {"ωB97M-V": -14.6, "PBE0-D3(BJ)": -12.9, "r²SCAN-D4": -12.0, "ωB97M(2)": -15.0, "CCSD(T)": -14.8}, "in_ωB97M-V": {"at_high_pressure": {"log10_per_s": -14.6, "Arrhenius_energy_kJ_per_mol": 350, "log10_of_the_prefactor_per_s": 17.3}, "log10_of_the_share_of_10_Pa_of_this_reactant_that_this_step_alone_would_split_at_equilibrium": -10.6}}}, {"reaction": "cyclo[C(CH3)CH2CH2CH2CH2CH] → cyclo[C(CH3)CHCH2CH2CH2CH] + H", "how": "a covalent bond breaks", "products_less_the_molecule": {"enthalpy_at_298_K_kJ_per_mol": {"ωB97M-V": 355.6, "PBE0-D3(BJ)": 337.5, "r²SCAN-D4": 328.7, "ωB97M(2)": 359.6, "CCSD(T)": 357.3}, "agreement": "They agree on its sign, and span 31 kJ/mol, or 9% of ωB97M-V's.", "the_same_in_plane_waves": {"rev-vdW-DF2": 346.0, "r²SCAN+rVV10": 329.0, "optB88-vdW": 342.5, "RPBE": 322.6}, "PBE0-D3(BJ)_entropy_at_298_K_and_1_bar_J_per_mol_K": 129}, "ceiling_on_the_forward_rate_at_300_°C": {"log10_per_s_in_100_Pa_of_N2": {"ωB97M-V": -15.0, "PBE0-D3(BJ)": -13.4, "r²SCAN-D4": -12.6, "ωB97M(2)": -15.4, "CCSD(T)": -15.2}, "in_ωB97M-V": {"at_high_pressure": {"log10_per_s": -15.0, "Arrhenius_energy_kJ_per_mol": 356, "log10_of_the_prefactor_per_s": 17.5}, "log10_of_the_share_of_10_Pa_of_this_reactant_that_this_step_alone_would_split_at_equilibrium": -10.8}}}, {"reaction": "cyclo[C(CH3)CH2CH2CH2CH2CH] → cyclo[C(CH3)CCHCH2CH2CH2] + H2", "how": "an elimination", "products_less_the_molecule": {"enthalpy_at_298_K_kJ_per_mol": {"ωB97M-V": 295.7, "PBE0-D3(BJ)": 304.5, "r²SCAN-D4": 286.8, "ωB97M(2)": 297.7, "CCSD(T)": 284.1}, "agreement": "They agree on its sign, and span 20 kJ/mol, or 7% of ωB97M-V's.", "the_same_in_plane_waves": {"rev-vdW-DF2": 263.2, "r²SCAN+rVV10": 287.1, "optB88-vdW": 260.7, "RPBE": 254.3}, "PBE0-D3(BJ)_entropy_at_298_K_and_1_bar_J_per_mol_K": 132}, "saddle": "In 48 tries the learned potential found no saddle that joins these, which doesn't show that there is none. It has no rate."}], "these_channels_together": {"conditions": "10 Pa of the vapour in 100 Pa of N2. In ωB97M-V at 300 °C the fastest is cyclo[C(CH3)CH2CH2CH2CH2CH] → cyclo[C(CH3)CHCH2CH2CHCH] + H2, which has the rate of its saddle. It's for single molecules, with no oligomer counted.", "fastest_of_them_at_300_°C": "the same in every method", "log10_of_the_forward_rate_per_s": {"100 °C": {"ωB97M-V": -24.4, "PBE0-D3(BJ)": -22.0, "r²SCAN-D4": -20.1, "ωB97M(2)": -24.6, "CCSD(T)": -24.1}, "200 °C": {"ωB97M-V": -16.5, "PBE0-D3(BJ)": -14.6, "r²SCAN-D4": -13.1, "ωB97M(2)": -16.6, "CCSD(T)": -16.2}, "300 °C": {"ωB97M-V": -11.3, "PBE0-D3(BJ)": -9.8, "r²SCAN-D4": -8.5, "ωB97M(2)": -11.4, "CCSD(T)": -11.1}, "400 °C": {"ωB97M-V": -7.6, "PBE0-D3(BJ)": -6.3, "r²SCAN-D4": -5.2, "ωB97M(2)": -7.8, "CCSD(T)": -7.5}}, "spread_across_methods_in_powers_of_ten": {"100 °C": 4.5, "200 °C": 3.6, "300 °C": 2.9, "400 °C": 2.5}, "°C_at_which_the_forward_rate_reaches_0.01_per_s": {"ωB97M-V": 635, "PBE0-D3(BJ)": 585, "r²SCAN-D4": 540, "ωB97M(2)": 645, "CCSD(T)": 635}, "°C_at_which_cyclo[C(CH3)CH2CH2CH2CH2CH] → cyclo[C(CH3)CHCH2CH2CHCH] + H2_alone_would_split_1%_of_10_Pa_of_its_reactant_at_equilibrium": {"ωB97M-V": 155, "PBE0-D3(BJ)": 185, "r²SCAN-D4": 140, "ωB97M(2)": 155, "CCSD(T)": 135}}, "species": [{"species": "cyclo[C(CH3)CH2CH2CH2CH2CH]", "spin_in_ωB97M-V": "singlet", "in_PBE0-D3(BJ)": {"bond_lengths_Å": {"C–H": [1.09, 1.1], "C–C": [1.33, 1.49, 1.5, 1.52]}, "dipole_moment_D": 0.29, "highest_filled_level_eV": -6.56, "orbital_gap_eV": 6.4, "zero_point_energy_kJ_per_mol": 457.6, "entropy_at_298_K_J_per_mol_K": 345, "atoms_Å": "C 0.000 0.000 0.000; H 0.870 0.663 -0.052; H -0.304 -0.081 1.044; H -0.802 0.497 -0.555; C 0.312 -1.336 -0.591; C 0.188 -2.467 0.102; H -0.177 -2.414 1.124; C 0.527 -3.824 -0.430; H 1.071 -4.389 0.333; H -0.397 -4.389 -0.609; C 1.345 -3.748 -1.711; H 2.374 -3.464 -1.466; H 1.393 -4.729 -2.190; C 0.756 -2.713 -2.655; H -0.279 -2.986 -2.884; H 1.296 -2.700 -3.605; C 0.781 -1.332 -2.018; H 1.796 -0.915 -2.055; H 0.162 -0.637 -2.595"}}, {"species": "cyclo[C(CH3)CH2CH2CH2CHCH]", "spin_in_ωB97M-V": "doublet", "in_PBE0-D3(BJ)": {"bond_lengths_Å": {"C–H": [1.08, 1.09, 1.1], "C–C": [1.38, 1.49, 1.5, 1.52]}, "atoms_Å": "C 0.000 0.000 0.000; H 0.163 -0.462 -0.981; H -1.065 0.212 0.103; H 0.266 -0.762 0.743; C 0.826 1.224 0.164; C 0.273 2.466 0.421; H -0.810 2.545 0.471; C 1.030 3.599 0.640; H 0.542 4.537 0.879; C 2.519 3.547 0.584; H 2.921 4.496 0.218; H 2.925 3.426 1.599; C 2.993 2.397 -0.295; H 2.747 2.628 -1.336; H 4.079 2.293 -0.238; C 2.314 1.088 0.086; H 2.578 0.301 -0.629; H 2.696 0.740 1.058"}}, {"species": "H", "spin_in_ωB97M-V": "doublet"}, {"species": "cyclo[C(CH3)CHCH2CH2CH2CH]", "spin_in_ωB97M-V": "doublet", "in_PBE0-D3(BJ)": {"bond_lengths_Å": {"C–H": [1.08, 1.09, 1.1], "C–C": [1.38, 1.39, 1.49, 1.5, 1.52]}, "atoms_Å": "C 0.000 0.000 0.000; H 0.109 -0.424 -0.999; H 0.670 -0.539 0.672; H -1.023 -0.196 0.332; C 0.293 1.474 0.003; C 0.677 2.097 1.181; H 0.817 1.501 2.076; C 0.943 3.562 1.247; H 2.022 3.747 1.143; H 0.673 3.951 2.233; C 0.192 4.313 0.156; H 0.486 5.365 0.142; H -0.879 4.280 0.380; C 0.426 3.674 -1.207; H 1.458 3.869 -1.532; H -0.212 4.142 -1.962; C 0.183 2.204 -1.168; H -0.062 1.691 -2.092"}}, {"species": "cyclo[C(CH3)CHCH2CH2CHCH]", "spin_in_ωB97M-V": "singlet", "in_PBE0-D3(BJ)": {"bond_lengths_Å": {"C–H": [1.08, 1.09, 1.1], "C–C": [1.33, 1.34, 1.46, 1.49, 1.5, 1.52]}, "atoms_Å": "C 0.000 0.000 0.000; H -0.591 0.409 0.825; H 0.494 -0.906 0.351; H -0.707 -0.278 -0.787; C 0.988 1.004 -0.496; C 0.478 2.286 -0.986; H -0.555 2.542 -0.775; C 1.244 3.107 -1.707; H 0.840 4.033 -2.101; C 2.651 2.723 -2.044; H 2.641 2.164 -2.992; H 3.266 3.608 -2.218; C 3.261 1.860 -0.948; H 3.522 2.493 -0.087; H 4.197 1.418 -1.294; C 2.309 0.796 -0.491; H 2.711 -0.130 -0.094"}}, {"species": "H2", "spin_in_ωB97M-V": "singlet", "in_PBE0-D3(BJ)": {"bond_lengths_Å": {"H–H": [0.74]}, "atoms_Å": "H 0.000 0.000 0.000; H -0.017 0.678 -0.309"}}, {"species": "cyclo[C(CH3)CCHCH2CH2CH2]", "spin_in_ωB97M-V": "singlet", "in_PBE0-D3(BJ)": {"bond_lengths_Å": {"C–H": [1.08, 1.09], "C–C": [1.31, 1.32, 1.49, 1.51, 1.52, 1.55]}, "atoms_Å": "C 0.000 0.000 0.000; H 0.346 -1.000 -0.281; H 0.819 0.469 0.554; H -0.857 -0.108 0.663; C -0.337 0.809 -1.199; C -1.479 1.401 -1.491; C -1.763 2.575 -2.008; H -2.601 2.786 -2.663; C -0.641 3.591 -1.874; H -0.785 4.277 -1.036; H -0.674 4.209 -2.777; C 0.740 2.898 -1.755; H 1.115 3.006 -0.734; H 1.454 3.414 -2.401; C 0.745 1.384 -2.090; H 1.730 0.958 -1.882; H 0.525 1.224 -3.146"}}], "relaxed_again_in_plane_waves": {"method": "From the same search, relaxed in rev-vdW-DF2 with the spin held, and with vibrations by finite differences. Its entropy is harmonic, at 1 bar, with softer modes raised to 50 cm⁻¹.", "species": [{"species": "cyclo[C(CH3)CH2CH2CH2CH2CH]", "in_rev-vdW-DF2": {"spin": "singlet", "entropy_at_298_K_J_per_mol_K": 342, "wavenumbers_cm⁻¹_(imaginary_as_negative)": "124 178 246 300 328 419 429 491 611 752 785 807 851 885 904 954 990 1012 1042 1066 1076 1126 1146 1162 1227 1256 1294 1322 1326 1334 1352 1363 1418 1426 1428 1437 1442 1446 1676 2889 2889 2915 2918 2922 2934 2940 2959 2972 2973 3016 3035"}}]}, "notes_on_the_results": {"doubts": ["The total lacks cyclo[C(CH3)CH2CH2CH2CH2CH] → cyclo[C(CH3)CCHCH2CH2CH2] + H2, which has no rate but may be faster."]}, "run_times": ["search over shapes, conformers and spins, with the learned potential OrbMol-v2, 6 runs (2 to 19 atoms): 13 to 43 s each on 4 vCPUs (AMD EPYC, Intel Xeon).", "rev-vdW-DF2 relaxations and vibrations in plane waves, in the DFT code (19 atoms): 872 s on 8 vCPUs (AMD EPYC).", "single points in four functionals in plane waves, in the DFT code, 9 runs (1 to 19 atoms): 44 to 247 s each on 8 vCPUs (AMD EPYC).", "PBE0-D3(BJ) relaxations and vibrations, in the DFT code, 5 runs (17 to 19 atoms): 51 to 85 s each on 8 vCPUs (AMD EPYC).", "single points in four functionals, with PBE0's charges and bond orders, in the DFT code, 6 runs (17 to 19 atoms): 54 to 83 s each on 8 vCPUs (AMD EPYC).", "survey of the ways to fall apart, with the learned potential OrbMol-v2 (19 atoms): 41 s on 4 vCPUs (AMD EPYC).", "CCSD(T) in a triple-zeta basis, and MP2 in a quadruple-zeta one, in the DFT code, 6 runs (17 to 19 atoms): 127 to 863 s each on 16 vCPUs (AMD EPYC).", "PBE0-D3(BJ) relaxations and vibrations, in the DFT code, 2 runs (1 to 2 atoms): 3 to 4 s each on 4 vCPUs (AMD EPYC).", "single points in four functionals, with PBE0's charges and bond orders, in the DFT code, 2 runs (1 to 2 atoms): 4 to 6 s each on 4 vCPUs (AMD EPYC).", "CCSD(T) in a triple-zeta basis, and MP2 in a quadruple-zeta one, in the DFT code, 2 runs (1 to 2 atoms): 2 to 3 s each on 4 vCPUs (AMD EPYC).", "search for a saddle point, with the learned potential OrbMol-v2, 5 runs (19 atoms): 148 to 491 s each on 4 vCPUs (AMD EPYC).", "PBE0-D3(BJ) saddle search and vibrations, in the DFT code (19 atoms): 66 s on 8 vCPUs (AMD EPYC)."]}